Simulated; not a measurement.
{"material": "amorphous Hf₅₂Al₃₈Lu₁₀ oxide", "family": "amorphous high-κ oxides", "design": {"base": "Hf", "second": "Al", "second_percent": 38, "third": "Lu", "third_percent": 10, "fourth": null, "fourth_percent": 0, "nitrogen": 0}, "nominal_atomic_percent": {"Al": 13.77, "Hf": 18.84, "Lu": 3.62, "O": 63.77}, "method": "One cell of this glass, which learned potentials quenched from the melt and DFT then relaxed. One cell's values scatter about the glass's. Springs kept the hot anions from pairing. So fast a quench leaves more disorder than a real glass has, and the composition may really crystallise or unmix. VASP then calculated the cells in r²SCAN+rVV10 at one k-point, without spin. A cell counts as relaxed if no force is over 0.15 eV/Å. A learned potential proposes how the ions follow a strain or a field, and directions in which it slides are pinned. That can leave one cell's modulus a fifth too high. The moduli are Voigt's averages, an upper bound. Neighbours are counted within 1.32 times the cation's usual distance to its three nearest anions, and their means are over the cations. The mean bond length averages each kind of bond's median. The formation energy is from the elements' crystals and molecules, whose runs had their own cutoff and k-meshes, with no correction. The electrons' responses are plain r²SCAN's. The spectrum is of independent electrons on a finer mesh, with the empty bands raised by HSE06's shift. Tauc's line is fitted where α is 30,000 to 200,000 per cm, and no gap is given where it ends well below the cells' lowest transitions. The index is at 633 nm, from ε∞ in a finite field, with that spectrum's dispersion.", "check_against_measurements": {"summary": "Against measurements on dense films and bulk glasses of oxides and oxynitrides, this method's mean error, and its root-mean-square error in a change, were: density 1% low and 5% (45 cases); Young's modulus 18% low and 21% (29 cases); index 1% high and 3% (34 cases); dielectric constant κ 3% low and 37% (76 cases); Tauc gap 13% low and 23% (31 cases, and 1 with no value). Over amorphous materials of all sorts, they were 1% high and 2% for 50 bond lengths, and 1% high and 13% for 53 coordination numbers. No formation energy or thermal conductivity was compared.", "properties": {"density": {"bar": "met", "least_change_taken_as_resolved": "12%"}, "Young's modulus": {"bar": "missed, with an error in a change of 21% (23% among films), against a bar of 11% and 64% for predicting no change", "least_change_taken_as_resolved": "26%"}, "refractive index": {"bar": "missed, with an error in a change of 4.1% among films, against a bar of 3.5% and 19% for predicting no change", "least_change_taken_as_resolved": "7%"}, "dielectric constant κ": {"bar": "missed, with an error in a change of 37% (45% among films), against a bar of 15% and 90% for predicting no change", "least_change_taken_as_resolved": "57%"}, "Tauc gap": {"bar": "missed, with an error in a change of 23%, against a bar of 9% and 39% for predicting no change", "least_change_taken_as_resolved": "26%"}, "mean bond length": {"bar": "missed, with an error in a change of 2.7% among films, against a bar of 2% and 22% for predicting no change", "least_change_taken_as_resolved": "4%"}, "mean coordination number": {"bar": "missed, with an error in a change of 13% (15% among films), against a bar of 10% and 69% for predicting no change", "least_change_taken_as_resolved": "17%"}}}, "atoms_in_the_cell": {"Al": 13, "Hf": 19, "Lu": 3, "O": 62}, "density_g_per_cm3": 7.437, "youngs_modulus_gpa": 147.838, "mean_coordination": 5.686, "mean_bond_length_angstrom": 2.037, "formation_energy_ev_per_atom": -3.536, "static_dielectric_constant": 14.727, "refractive_index": 1.943, "tauc_gap_ev": 5.643, "bulk_modulus_gpa": 116.75, "shear_modulus_gpa": 57.348, "electronic_dielectric_constant": 3.683, "hse06_gap_between_levels_at_gamma_ev": 5.404, "failures": [], "structure_from_the_learned_potential": {"cubic_cell_side_angstrom": 10.59, "positions_angstrom": {"Al": [[9.344, 7.68, 4.15], [3.599, 3.849, 7.684], [2.88, 8.705, 9.794], [5.026, 4.33, 4.981], [7.375, 6.102, 10.071], [7.422, 2.821, 3.807], [1.061, 9.154, 6.173], [6.789, 9.048, 3.518], [4.793, 6.091, 7.584], [0.477, 2.32, 2.788], [0.729, 3.452, 7.391], [4.666, 1.56, 3.441], [5.631, 9.377, 8.822]], "Hf": [[9.46, 0.685, 8.431], [3.018, 4.553, 2.844], [6.107, 0.345, 0.561], [8.862, 4.951, 5.543], [1.617, 7.982, 3.372], [2.051, 5.945, 9.764], [9.825, 1.246, 5.207], [5.036, 7.97, 1.274], [2.637, 0.399, 1.363], [2.441, 1.172, 5.41], [8.292, 2.679, 0.332], [6.319, 0.443, 6.138], [3.307, 0.54, 8.459], [7.343, 7.312, 7.25], [1.162, 2.934, 0.144], [10.253, 8.165, 9.187], [6.724, 3.411, 8.137], [10.185, 5.857, 1.81], [4.459, 7.736, 4.669]], "Lu": [[4.477, 3.236, 0.391], [6.88, 5.453, 2.422], [9.795, 10.13, 1.806]], "O": [[6.141, 7.385, 3.229], [10.313, 9.235, 7.495], [3.929, 9.621, 0.592], [10.5, 1.888, 7.157], [8.435, 7.109, 5.644], [4.013, 3.018, 4.307], [0.695, 1.189, 1.313], [6.543, 2.359, 6.522], [2.007, 10.245, 9.837], [0.991, 2.427, 4.537], [4.943, 4.488, 6.712], [8.425, 6.072, 0.985], [1.618, 7.754, 8.831], [7.734, 4.342, 9.763], [0.771, 10.523, 5.021], [4.324, 0.822, 6.519], [7.613, 5.019, 7.086], [4.583, 1.415, 1.671], [5.985, 9.703, 2.159], [10.266, 7.818, 2.485], [10.087, 2.138, 9.842], [8.441, 0.413, 6.393], [2.053, 10.484, 7.032], [3.273, 0.508, 3.698], [0.289, 7.957, 4.993], [3.965, 9.05, 8.43], [1.518, 5.959, 2.852], [6.081, 6.4, 8.695], [5.432, 7.105, 6.346], [8.504, 7.144, 8.932], [1.467, 9.554, 2.16], [9.627, 1.253, 3.198], [4.767, 3.358, 8.866], [5.276, 0.495, 9.171], [6.004, 6.34, 0.65], [6.661, 4.37, 4.384], [7.87, 1.789, 8.774], [10.437, 3.717, 1.635], [7.731, 3.385, 2.181], [5.758, 9.415, 4.891], [10.536, 4.684, 6.471], [4.825, 4.459, 2.119], [2.666, 8.415, 5.236], [1.188, 4.1, 9.0], [6.337, 1.413, 4.064], [2.232, 2.757, 2.22], [9.704, 9.817, 10.056], [6.337, 2.367, 0.123], [3.414, 7.204, 0.023], [8.057, 0.695, 0.95], [8.792, 3.023, 4.902], [9.064, 5.848, 3.621], [3.976, 5.662, 4.436], [3.608, 7.835, 2.8], [0.28, 6.522, 10.58], [3.21, 5.557, 8.089], [2.558, 4.593, 0.608], [6.304, 8.947, 10.352], [8.493, 9.171, 3.618], [6.736, 9.278, 7.484], [2.852, 1.912, 10.189], [2.415, 2.777, 7.019]]}}, "structure_relaxed_by_dft": {"cubic_cell_side_angstrom": 10.55, "positions_angstrom": {"Al": [[9.291, 7.653, 4.139], [3.565, 3.852, 7.643], [2.855, 8.685, 9.742], [5.018, 4.273, 4.979], [7.34, 6.089, 10.034], [7.434, 2.776, 3.783], [1.061, 9.114, 6.158], [6.747, 9.045, 3.508], [4.775, 6.075, 7.552], [0.467, 2.318, 2.771], [0.722, 3.439, 7.344], [4.681, 1.514, 3.432], [5.612, 9.318, 8.774]], "Hf": [[9.444, 0.669, 8.394], [2.984, 4.54, 2.879], [6.088, 0.357, 0.527], [8.8, 4.928, 5.523], [1.6, 7.965, 3.373], [2.044, 5.927, 9.715], [9.793, 1.222, 5.183], [5.004, 7.934, 1.259], [2.637, 0.409, 1.386], [2.452, 1.167, 5.372], [8.29, 2.675, 0.312], [6.305, 0.434, 6.14], [3.305, 0.552, 8.423], [7.322, 7.267, 7.229], [1.176, 2.924, 0.143], [10.216, 8.133, 9.166], [6.67, 3.382, 8.154], [10.142, 5.842, 1.804], [4.441, 7.7, 4.656]], "Lu": [[4.455, 3.253, 0.425], [6.859, 5.431, 2.432], [9.755, 10.081, 1.785]], "O": [[6.112, 7.372, 3.225], [10.266, 9.215, 7.477], [3.914, 9.608, 0.566], [10.466, 1.879, 7.11], [8.388, 7.077, 5.612], [4.001, 2.95, 4.317], [0.691, 1.187, 1.311], [6.509, 2.351, 6.521], [1.968, 10.213, 9.771], [0.998, 2.422, 4.5], [4.936, 4.472, 6.704], [8.381, 6.085, 0.983], [1.615, 7.719, 8.766], [7.736, 4.342, 9.72], [0.783, 10.469, 4.969], [4.302, 0.832, 6.486], [7.571, 4.997, 7.075], [4.606, 1.426, 1.666], [5.951, 9.677, 2.135], [10.211, 7.798, 2.483], [10.078, 2.124, 9.79], [8.412, 0.406, 6.377], [2.04, 10.459, 7.0], [3.273, 0.471, 3.643], [0.271, 7.922, 4.991], [3.948, 9.02, 8.382], [1.484, 5.936, 2.876], [6.048, 6.385, 8.677], [5.426, 7.082, 6.319], [8.472, 7.121, 8.915], [1.46, 9.496, 2.104], [9.563, 1.272, 3.17], [4.694, 3.337, 8.842], [5.291, 0.49, 9.095], [5.95, 6.281, 0.647], [6.655, 4.323, 4.385], [7.865, 1.776, 8.742], [10.386, 3.707, 1.614], [7.692, 3.36, 2.157], [5.705, 9.395, 4.874], [10.489, 4.682, 6.44], [4.8, 4.459, 2.178], [2.65, 8.38, 5.229], [1.201, 4.081, 8.953], [6.347, 1.375, 4.062], [2.241, 2.735, 2.194], [9.655, 9.776, 10.038], [6.321, 2.39, 0.049], [3.395, 7.194, 0.021], [8.023, 0.706, 0.928], [8.78, 3.0, 4.897], [9.013, 5.821, 3.598], [3.951, 5.614, 4.463], [3.581, 7.781, 2.789], [0.281, 6.515, 10.543], [3.189, 5.559, 8.042], [2.543, 4.605, 0.631], [6.278, 8.891, 10.307], [8.452, 9.162, 3.623], [6.729, 9.238, 7.448], [2.856, 1.895, 10.17], [2.397, 2.777, 6.963]]}}, "run_times": ["melt and quench on the learned potential PET-MAD-S 1.6 (with VASP's single points, to correct its pressure), 6 runs (97 to 102 atoms): 8,352 to 9,104 s each on 4 vCPUs (AMD EPYC).", "r²SCAN+rVV10 relaxation in VASP, 6 runs (97 to 102 atoms): 566 to 1,826 s each on 16 vCPUs (AMD EPYC, Intel Xeon).", "r²SCAN response to a field in VASP, 4 runs (97 to 102 atoms): 1,646 to 2,891 s each on 16 vCPUs (AMD EPYC).", "r²SCAN+rVV10 force constants in VASP, 4 runs (97 to 102 atoms): 819 to 982 s each on 16 vCPUs (AMD EPYC, Intel Xeon).", "r²SCAN+rVV10 elastic constants in VASP, 6 runs (97 to 102 atoms): 1,143 to 2,113 s each on 16 vCPUs (AMD EPYC).", "HSE06 levels in VASP, 4 runs (97 to 102 atoms): 305 to 455 s each on 16 vCPUs (AMD EPYC).", "r²SCAN optical spectrum in VASP, 4 runs (97 to 102 atoms): 741 to 1,181 s each on 16 vCPUs (AMD EPYC, Intel Xeon)."]}